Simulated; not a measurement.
{"formula": "Ca2MgAu4Al3", "space_group": "P-4m2", "property": "Bader charges", "method": {"name": "r²SCAN, with Bader's analysis of the density", "program": "our DFT code", "known_error": "In our tests on over 100 crystals, our DFT code's and VASP's mean charges of an element differed by 0.01 e in the median, and by about 0.3 e at most, in perchlorates, where our DFT code's match a calculation with all the electrons."}, "notes": ["Sites are numbered by element in the order of the structure's list, and are given only where an element's atoms differ by 0.05 e or more.", "A Bader charge is not an oxidation state: in a salt it's usually smaller, and in an alloy it also counts how the atoms share the space.", "Our own script averages the atoms' charges, and gives any maximum of the density on a bond between two like atoms of a non-metal or metalloid to those atoms.", "Electrons between the atoms, as in an electride, count as an atom's unless the density has a maximum there.", "The values leave out spin–orbit coupling."], "structure": {"cell": {"a": 4.428, "c": 10.564}, "sites": [["Ca", "2g", 0, 0.5, 0.2592], ["Mg", "1a", 0, 0, 0], ["Au", "1c", 0.5, 0.5, 0.5], ["Au", "1d", 0, 0, 0.5], ["Au", "2g", 0, 0.5, 0.8608], ["Al", "1b", 0.5, 0.5, 0], ["Al", "2g", 0, 0.5, 0.6245]], "relaxed_in": "r²SCAN", "starting_structure": "a calculated one from the Alexandria database"}, "values": {"mean_charges_e": {"Ca": 1.45, "Mg": 1.53, "Au": -2.27, "Al": 1.55}, "charges_of_unlike_sites_e": {"Au1": -1.83, "Au2": -1.8, "Au3": -2.73, "Al1": 1.3, "Al2": 1.68}, "mean_basin_volumes_Å3": {"Ca": 14.6, "Mg": 6.5, "Au": 35.2, "Al": 10.1}}, "ground_state": {"method": "r²SCAN", "program": "our DFT code", "energy_above_hull_meV_per_atom": 28, "magnetic_order": "none"}, "run_times": {"this_property": ["Our DFT code, r²SCAN single point with Bader charges (10 atoms, 432 k-points): 35 s on 4 vCPUs (AMD EPYC)."]}}